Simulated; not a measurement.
{"formula": "AcIClF", "space_group": "R3m", "property": "spin–orbit splittings at the band edges", "method": {"name": "r²SCAN with spin–orbit coupling", "program": "dft", "known_error": "In our tests on 11 semiconductors with no atom heavier than tellurium, r²SCAN's split-off energies were typically 5% under the measured ones (in Carrier and Wei, arXiv:cond-mat/0403409), while its gaps are usually too narrow, and its spin splittings have had only one test against measurement (Sakano et al., arXiv:1205.3005)."}, "notes": ["The bands, and so the gap, were made self-consistent with spin–orbit coupling, with no atom moved.", "Coordinates of k are in the reciprocal axes of the conventional cell.", "The remaining notes are on the crystal's structure and ground state.", "The gap of a halide in r²SCAN+rVV10 is typically 25 to 35% too narrow, by our tests.", "With spin–orbit coupling a gap in r²SCAN+rVV10 is usually too narrow, so it needn't be nearer the real one than the gap without."], "caution": "Some of these results are doubtful; see the notes after them.", "values": {"r²SCAN_gap_without_the_coupling_eV": 4.16, "r²SCAN_gap_with_the_coupling_eV": 3.83, "valence_top_at": "near k = (0, 0, 0.02)", "conduction_bottom_at": "zone-boundary point k = (0, 0, 1.5)", "valence_spin_splitting_meV": 0, "valence_spin_splitting_coefficient_α_eV_Å": "under 0.05", "conduction_spin_splitting_meV": 0, "conduction_spin_splitting_coefficient_α_eV_Å": "under 0.05"}, "structure": {"cell": {"a": 4.384, "c": 21.132}, "sites": [["Ac", "3a", 0, 0, 0], ["I", "3a", 0, 0, 0.2238], ["Cl", "3a", 0, 0, 0.4138], ["F", "3a", 0, 0, 0.6668]], "relaxed_in": "r²SCAN+rVV10", "starting_structure": "a calculated one from the Alexandria database"}, "ground_state": {"method": "r²SCAN+rVV10", "program": "dft", "energy_above_hull_meV_per_atom": 21, "magnetic_order": "none"}, "notes_on_the_results": {"notes": ["Without the coupling, the valence edge at Γ has three levels within 424 meV. With it, the second pair of levels there lies 294 meV lower than the first, and the third 1.20 eV lower. The closest fit to one threefold level has a split-off energy of 983 meV. That doesn't count as a value, since levels so far apart may be unrelated, and fit by chance.", "Without the coupling, the conduction edge isn't a threefold level that lies clear of the other bands, so it gets no split-off energy.", "Spins at the valence edge: the band's two branches lie within 1 meV of each other. Near Γ they have no splitting that is linear in k, or one with a coefficient under 0.05 eV Å.", "Spins at the conduction edge: the band's two branches lie within 1 meV of each other. Near the zone-boundary point k = (0, 0, 1.5) they have no splitting that is linear in k, or one with a coefficient under 0.05 eV Å. The fit gives about 0.041, which is too small to be resolved here."]}, "run_times": {"this_property": ["r²SCAN single point, 2 runs (4 atoms): 4 s (108 k-points) and 6 s (392 k-points) on 4 vCPUs (AMD EPYC).", "r²SCAN single point with band energies, 3 runs (4 atoms, 108 k-points): from 4 s (bands at 13 k-points) to 9 s (bands at 68 k-points) on 4 vCPUs (AMD EPYC), summing to 18 s.", "r²SCAN+SOC single point with band energies (4 atoms, 108 k-points, with a search for the band edges over many further k-points): 33 s on 16 vCPUs (Intel Xeon).", "Together these used 11 vCPU-minutes."]}}